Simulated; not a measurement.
{"formula": "Cu2Au2Sb", "space_group": "P4/mbm", "property": "relaxed structure and formation energy", "method": {"name": "r²SCAN", "program": "dft", "known_error": "On compounds other than oxides and halides in our tests, it missed measured formation enthalpies by 0.06 eV per atom and volumes by 1.6% on average. Its competing phases and elements may have used any of our builds. Put on one zero, their energies agreed within 0.13 meV per atom in nine of ten, but about one magnetic run in fifty ended in another state."}, "notes": ["A learned potential took the relaxation's first steps, and DFT finished it. No distortion of lower symmetry was looked for, except any that an order of spins or orbitals brings, so the crystal may be unstable against one.", "The values with spin–orbit coupling rest on a further run, with no atom moved. All the others leave it out.", "The hull is built from a list of measured and predicted phases of these elements, in the same method. Most of those were relaxed by a learned potential and then loosely by DFT, which in a few left the potential's cell as it was.", "In our tests the cohesive energies of 22 transition metals missed by 0.4 eV per atom on average, and a compound carries its elements' errors in proportion.", "The states at the Fermi level are averaged over about 0.1 eV.", "The formation energy is relative to fcc Cu, fcc Au and rhombohedral Sb.", "Our list of phases has no other structure of this formula, so none was compared."], "values": {"formation_energy_eV_per_atom": 0.081, "energy_above_hull_meV_per_atom": 134, "cohesive_energy_eV_per_atom": 3.36, "band_gap_eV": 0.0, "states_at_fermi_level_per_eV_per_atom": 0.33, "unenhanced_sommerfeld_coefficient_mJ_per_K2_per_mol_of_atoms": 0.77, "density_g_per_cm3": 12.73, "volume_Å3_per_atom": 16.76, "magnetic_order": "none", "formation_energy_with_spin_orbit_eV_per_atom": 0.085, "band_gap_with_spin_orbit_eV": 0.0, "states_at_fermi_level_with_spin_orbit_per_eV_per_atom": 0.33, "dimensions_of_bonding": 3, "is_polar": false, "nearest_neighbours_Å": {"Cu–Au": 2.66, "Cu–Sb": 2.71}, "neighbours": {"Cu": "6 Au (4 at 2.66 and 2 at 2.69 Å), 1 Cu at 2.68 Å and 2 Sb at 2.71 Å", "Au": "6 Cu (4 at 2.66 and 2 at 2.69 Å), 1 Au at 3.05 Å and 4 Sb at 3.15 Å", "Sb": "4 Cu at 2.71 Å and 8 Au at 3.15 Å"}, "shortest_distances_of_other_pairs_Å": {"Sb–Sb": 3.44}, "lowest_mixture_of_other_formulas": [{"formula": "CuAu", "space_group": "P4/mmm", "share_of_atoms": 0.5, "formation_energy_eV_per_atom": -0.055, "structure_is_from": "the Materials Project"}, {"formula": "AuSb2", "space_group": "Pa-3", "share_of_atoms": 0.3, "formation_energy_eV_per_atom": -0.059, "structure_is_from": "the Materials Project"}, {"formula": "Cu3Au", "space_group": "Pm-3m", "share_of_atoms": 0.2, "formation_energy_eV_per_atom": -0.041, "structure_is_from": "the Materials Project"}], "energy_above_that_mixture_meV_per_atom": 134}, "structure": {"cell": {"a": 6.984, "c": 3.438}, "sites": [["Cu", "4g", 0.1358, 0.6358, 0], ["Au", "4h", 0.3454, 0.8454, 0.5], ["Sb", "2a", 0, 0, 0]], "relaxed_in": "r²SCAN", "before_relaxation": {"source": "a calculated one from the Alexandria database", "space_group": "P4/mbm", "cell": {"a": 7.278, "c": 3.265}, "sites": [["Cu", "4g", 0.1313, 0.6313, 0], ["Au", "4h", 0.3394, 0.8394, 0.5], ["Sb", "2a", 0, 0, 0]]}}, "notes_on_the_results": {"notes": ["No lower state came from starting with parallel spins."]}, "run_times": {"relaxation_and_ground_state": ["The learned potential PET-MAD, first guess at the structure, which DFT may not use (10 atoms): 15 s on 4 vCPUs (AMD EPYC).", "r²SCAN single point, 5 runs (10 atoms): from 17 s (180 k-points, light settings) to 38 s (504 k-points) on 4 vCPUs (Intel Xeon), summing to 2.2 min.", "r²SCAN relaxation (10 atoms, 216 k-points, 9 steps): 24 s on 4 vCPUs (AMD EPYC).", "r²SCAN single point with band energies (10 atoms, 252 k-points, bands at 148 k-points): 18 s on 16 vCPUs (Intel Xeon).", "r²SCAN single point with density of states (10 atoms, 108 k-points, 864-point k-mesh for the density of states): 35 s on 4 vCPUs (Intel Xeon).", "r²SCAN+SOC single point with density of states (10 atoms, 108 k-points, 864-point k-mesh for the density of states): 31 s on 16 vCPUs (Intel Xeon).", "Together these used 27 vCPU-minutes."]}}